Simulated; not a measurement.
{"formula": "Ag2ZnGeSe4", "space_group": "I-4", "property": "point defect", "of": {"defect": "interstitial H"}, "method": {"name": "HSE06 supercell at one k-point, with the atoms held where r²SCAN left them after a search in PBEsol, and corrected for its size", "program": "VASP 6.6.1, with our DFT code for the band gap and the permittivities, and pydefect 0.10.1 for the correction", "known_error": "Hydrogen's levels were 0.09 eV from measured ones on average in eight semiconductors."}, "notes": ["Charges from +1 to −1 were calculated, in a supercell of 48 atoms whose images lie 11.0 Å apart. There, at one mean-value k-point, away from Γ, VASP relaxed eleven defect structures with PBEsol, and then, with r²SCAN, the best at each charge that the defect held. A relaxation stops, often at its first step in the second functional, once it is predicted to gain under 4 meV more in the first or 8 meV in the second, and that gain is counted. One that runs out of steps may have up to 50 meV left. The size correction (after Kumagai and Oba) uses a static permittivity of 11.1 to 11.2 by axis.", "Only its likeliest places were calculated, so a lower one may have been missed. Only the nearest neighbours are listed, so longer bonds may be left out.", "A shallow level's depth isn't the hybrid's own, since the model takes its mass and permittivity from the study in r²SCAN.", "The remaining notes are on the crystal's structure and ground state.", "r²SCAN puts Cu's and Ag's filled d levels too high, so such a compound's gap is typically 0.6 to 1.1 eV too narrow, and can close."], "values": {"host_band_gap_eV": 1.26, "stable_charges": [1, 0], "transition_levels": [{"charges": "+1/0", "above_valence_band_eV": 1.25, "below_conduction_band_eV": 0.01, "kind": "shallow donor"}]}, "structure": {"cell": {"a": 6.005, "c": 11.012}, "sites": [["Ag", "2a", 0, 0, 0], ["Ag", "2c", 0, 0.5, 0.25], ["Zn", "2b", 0, 0, 0.5], ["Ge", "2d", 0, 0.5, 0.75], ["Se", "8g", 0.2171, 0.2576, 0.6261]], "relaxed_in": "r²SCAN", "starting_structure": "a guess, made by putting other elements into another crystal's structure, and relaxing or resizing it with learned potentials"}, "ground_state": {"method": "r²SCAN", "program": "our DFT code", "energy_above_hull_meV_per_atom": 0, "magnetic_order": "none"}, "notes_on_the_results": {"notes": ["VASP then ran HSE06 on three of the defect's structures and on the perfect cell, with the atoms held. Those are the states that were stable in r²SCAN or might become so, and the hybrid hasn't tested any other charge. The valence-band top is the perfect cell's highest level, moved by r²SCAN's step from its k-point to the true top, and the gap of 1.3 eV is HSE06's by our DFT code.", "As the Fermi level rises through the gap, the defect's charge goes from +1 to 0. (+1/0) is shallow: no deeper state of its electron was found, and a hydrogen-like model with a calculated band mass of 0.12 free-electron masses binds it by roughly 0.013 eV. No negative state was found to be stable in the gap (though the crossing (+1/−1) lies only 0.02 eV inside the conduction band).", "Counting from the valence-band top, the study from r²SCAN's energies, in the same gap, has (+1/−1) at 1.14 eV.", "At a charge of +1, it has 1 Se at 1.53 Å."]}, "run_times": {"this_property": ["Our DFT code, r²SCAN single point (8 atoms, 4×4×4 k-mesh): 9 s on 4 vCPUs (AMD EPYC).", "Our DFT code, HSE06 single point with band energies (8 atoms, 75 k-points, bands at 2 k-points): 84 s on 16 vCPUs (AMD EPYC).", "Our DFT code, r²SCAN single point with band energies (8 atoms, 5×5×5 k-mesh, bands at 4 k-points): 14 s on 4 vCPUs (AMD EPYC).", "Our DFT code, r²SCAN DFPT Γ-point phonons, permittivity and Born charges with their ground state (8 atoms, 200 k-points, further k-points of its own for the field's response): 1.9 min on 16 vCPUs (AMD EPYC).", "pydefect, finite-size charge corrections, 16 runs: 2 to 3 s each on 4 vCPUs, summing to 37 s.", "Its runs, timed or not, include those on the perfect crystal, and the semilocal search for the defect's structures."]}}